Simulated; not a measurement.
{"series": "Responses to fields and strains: Fluorite oxides with 2 Y on cation sites, 1 anion vacancy and 2 uncompensated anion vacancies, in a cell of 32 formula units, stress-free", "what_changes": "the host", "about": "These values are gathered from the members' own records, and the series may have further members that aren't given here. A pair of members is compared in the methods that have both. The methods disagree on it if two put it in opposite orders, each by more than any stated margin, and it's otherwise too close to tell if one is within that margin. Signs are counted likewise. A percentage is null where the mean size is within the margin. Agreement between methods doesn't show that they're right.", "quantities": [{"quantity": "the polar phase's mean static permittivity", "methods_and_checks": ["DFT, for one domain at 0 K, from structures that the learned potential PET-MAD proposed. Each functional has its own relaxations. Against measurements, the static permittivity of stress-free cells in r²SCAN+rVV10 had errors of −31 to +145% (8 values) in HfO2 and its alloys and −11 to +27% (6 values) in ZrO2 and its alloys."], "members": [{"member": "Hf0.5Zr0.5O2", "r²SCAN+rVV10": 23.5, "r²SCAN": 24.1, "PBEsol": 24.8, "LDA": 23.7, "HSE06": 23.2}, {"member": "HfO2", "note": "Its own record lists a doubt. In the polar phase the DFT code warned of no_initial_moments.", "r²SCAN+rVV10": 21.0, "r²SCAN": 21.6, "PBEsol": 22.4, "LDA": 21.3, "HSE06": 20.8}, {"member": "ZrO2", "r²SCAN+rVV10": 25.7, "r²SCAN": 26.5, "PBEsol": 27.1, "LDA": 25.4, "HSE06": 25.4}], "agreement": {"margin": 0.3, "all methods": {"on_each_member's_sign": {"agree": 3, "disagree": 0}, "on_each_pair's_order": {"agree": 3, "disagree": 0}}, "r²SCAN against r²SCAN+rVV10": {"on_each_member's_sign": {"agree": 3, "disagree": 0}, "on_each_pair's_order": {"agree": 3, "disagree": 0}, "mean_difference": 0.667, "mean_absolute_difference_as_percent_of_the_mean_size": 2.8, "mean_absolute_difference_in_changes_between_members_as_percent_of_their_mean_size": 4.3}, "PBEsol against r²SCAN+rVV10": {"on_each_member's_sign": {"agree": 3, "disagree": 0}, "on_each_pair's_order": {"agree": 3, "disagree": 0}, "mean_difference": 1.37, "mean_absolute_difference_as_percent_of_the_mean_size": 5.8, "mean_absolute_difference_in_changes_between_members_as_percent_of_their_mean_size": 2.1}, "LDA against r²SCAN+rVV10": {"on_each_member's_sign": {"agree": 3, "disagree": 0}, "on_each_pair's_order": {"agree": 3, "disagree": 0}, "mean_difference": 0.0667, "mean_absolute_difference_as_percent_of_the_mean_size": 1.1, "mean_absolute_difference_in_changes_between_members_as_percent_of_their_mean_size": 12.8}, "HSE06 against r²SCAN+rVV10": {"on_each_member's_sign": {"agree": 3, "disagree": 0}, "on_each_pair's_order": {"agree": 3, "disagree": 0}, "mean_difference": -0.267, "mean_absolute_difference_as_percent_of_the_mean_size": 1.1, "mean_absolute_difference_in_changes_between_members_as_percent_of_their_mean_size": 2.1}}}, {"quantity": "the polar phase's e33, in C/m²", "methods_and_checks": ["DFT, for one domain at 0 K, from structures that the learned potential PET-MAD proposed. Each functional has its own relaxations. Signs are for an axis along the polarisation, as counted from the fluorite structure. This quantity wasn't checked against measurements in HfO2 or ZrO2."], "members": [{"member": "Hf0.5Zr0.5O2", "r²SCAN+rVV10": -1.7, "r²SCAN": -1.49, "PBEsol": -1.62, "LDA": -1.88, "HSE06": -1.36}, {"member": "HfO2", "note": "Its own record lists a doubt. In the polar phase the DFT code warned of no_initial_moments.", "r²SCAN+rVV10": -1.48, "r²SCAN": -1.33, "PBEsol": -1.41, "LDA": -1.57, "HSE06": -1.31}, {"member": "ZrO2", "r²SCAN+rVV10": -1.7, "r²SCAN": -1.5, "PBEsol": -1.59, "LDA": -1.83, "HSE06": -1.37}], "agreement": {"margin": 0.015, "all methods": {"on_each_member's_sign": {"agree": 3, "disagree": 0}, "on_each_pair's_order": {"agree": 2, "disagree": 0, "too_close_to_tell": 1}}, "r²SCAN against r²SCAN+rVV10": {"on_each_member's_sign": {"agree": 3, "disagree": 0}, "on_each_pair's_order": {"agree": 2, "disagree": 0, "too_close_to_tell": 1}, "mean_difference": 0.187, "mean_absolute_difference_as_percent_of_the_mean_size": 11.5, "mean_absolute_difference_in_changes_between_members_as_percent_of_their_mean_size": 27.3}, "PBEsol against r²SCAN+rVV10": {"on_each_member's_sign": {"agree": 3, "disagree": 0}, "on_each_pair's_order": {"agree": 2, "disagree": 0, "too_close_to_tell": 1}, "mean_difference": 0.0867, "mean_absolute_difference_as_percent_of_the_mean_size": 5.3, "mean_absolute_difference_in_changes_between_members_as_percent_of_their_mean_size": 18.2}, "LDA against r²SCAN+rVV10": {"on_each_member's_sign": {"agree": 3, "disagree": 0}, "on_each_pair's_order": {"agree": 2, "disagree": 0, "too_close_to_tell": 1}, "mean_difference": -0.133, "mean_absolute_difference_as_percent_of_the_mean_size": 8.2, "mean_absolute_difference_in_changes_between_members_as_percent_of_their_mean_size": 40.9}, "HSE06 against r²SCAN+rVV10": {"on_each_member's_sign": {"agree": 3, "disagree": 0}, "on_each_pair's_order": {"agree": 2, "disagree": 0, "too_close_to_tell": 1}, "mean_difference": 0.28, "mean_absolute_difference_as_percent_of_the_mean_size": 17.2, "mean_absolute_difference_in_changes_between_members_as_percent_of_their_mean_size": 77.3}}}, {"quantity": "the polar phase's d33 with its plane clamped, in pm/V", "methods_and_checks": ["DFT, for one domain at 0 K, from structures that the learned potential PET-MAD proposed. Each functional has its own relaxations. Signs are for an axis along the polarisation, as counted from the fluorite structure. This quantity wasn't checked against measurements in HfO2 or ZrO2."], "members": [{"member": "Hf0.5Zr0.5O2", "r²SCAN+rVV10": -4.81, "r²SCAN": -4.14, "PBEsol": -4.78, "LDA": -5.41, "HSE06": -3.62}, {"member": "HfO2", "note": "Its own record lists a doubt. In the polar phase the DFT code warned of no_initial_moments.", "r²SCAN+rVV10": -4.1, "r²SCAN": -3.64, "PBEsol": -4.06, "LDA": -4.4, "HSE06": -3.5}, {"member": "ZrO2", "r²SCAN+rVV10": -4.96, "r²SCAN": -4.29, "PBEsol": -4.8, "LDA": -5.43, "HSE06": -3.76}], "agreement": {"margin": 0.05, "all methods": {"on_each_member's_sign": {"agree": 3, "disagree": 0}, "on_each_pair's_order": {"agree": 2, "disagree": 0, "too_close_to_tell": 1}}, "r²SCAN against r²SCAN+rVV10": {"on_each_member's_sign": {"agree": 3, "disagree": 0}, "on_each_pair's_order": {"agree": 3, "disagree": 0}, "mean_difference": 0.6, "mean_absolute_difference_as_percent_of_the_mean_size": 13.0, "mean_absolute_difference_in_changes_between_members_as_percent_of_their_mean_size": 24.4}, "PBEsol against r²SCAN+rVV10": {"on_each_member's_sign": {"agree": 3, "disagree": 0}, "on_each_pair's_order": {"agree": 2, "disagree": 0, "too_close_to_tell": 1}, "mean_difference": 0.0767, "mean_absolute_difference_as_percent_of_the_mean_size": 1.7, "mean_absolute_difference_in_changes_between_members_as_percent_of_their_mean_size": 15.1}, "LDA against r²SCAN+rVV10": {"on_each_member's_sign": {"agree": 3, "disagree": 0}, "on_each_pair's_order": {"agree": 2, "disagree": 0, "too_close_to_tell": 1}, "mean_difference": -0.457, "mean_absolute_difference_as_percent_of_the_mean_size": 9.9, "mean_absolute_difference_in_changes_between_members_as_percent_of_their_mean_size": 34.9}, "HSE06 against r²SCAN+rVV10": {"on_each_member's_sign": {"agree": 3, "disagree": 0}, "on_each_pair's_order": {"agree": 3, "disagree": 0}, "mean_difference": 0.997, "mean_absolute_difference_as_percent_of_the_mean_size": 21.6, "mean_absolute_difference_in_changes_between_members_as_percent_of_their_mean_size": 69.8}}}, {"quantity": "the tetragonal phase's mean static permittivity", "methods_and_checks": ["DFT, for one domain at 0 K, from structures that the learned potential PET-MAD proposed. Each functional has its own relaxations. Against measurements, the static permittivity of stress-free cells in r²SCAN+rVV10 had errors of −31 to +145% (8 values) in HfO2 and its alloys and −11 to +27% (6 values) in ZrO2 and its alloys."], "members": [{"member": "Hf0.5Zr0.5O2", "r²SCAN+rVV10": 39.7, "r²SCAN": 46.5, "PBEsol": 41.9, "LDA": 37.2, "HSE06": 40.4}, {"member": "HfO2", "note": "In r²SCAN and HSE06 the tetragonal cell has distorted with the cell's own period, and only 64 to 69% of the Hf and Zr that could have eight bonds keep them. That can halve its permittivity. The other methods are in a less distorted form. In r²SCAN+rVV10 the tetragonal cell would deform if it were wholly free, so its permittivity is only that of a held cell. The other methods weren't tested for that.", "PBEsol": 45.3, "LDA": 37.8, "HSE06": 44.2}, {"member": "ZrO2", "r²SCAN+rVV10": 39.7, "r²SCAN": 43.3, "PBEsol": 42.5, "LDA": 36.5, "HSE06": 41.1}]}, {"quantity": "the monoclinic phase's mean static permittivity", "methods_and_checks": ["DFT, for one domain at 0 K, from structures that the learned potential PET-MAD proposed. Each functional has its own relaxations. Against measurements, the static permittivity of stress-free cells in r²SCAN+rVV10 had errors of −31 to +145% (8 values) in HfO2 and its alloys and −11 to +27% (6 values) in ZrO2 and its alloys."], "members": [{"member": "Hf0.5Zr0.5O2", "note": "No value in r²SCAN+rVV10. A search found an electronic state 0.06 eV a cell below the one in which it was relaxed, so no response was calculated. Its own record lists a doubt. In PBEsol and LDA the monoclinic phase's gap is under 0.6 eV, where a functional's error in the gap can weigh heavily on the responses. ", "PBEsol": 20.6, "LDA": 19.7, "HSE06": 18.6}, {"member": "HfO2", "r²SCAN+rVV10": 17.6, "r²SCAN": 17.9, "PBEsol": 18.6, "LDA": 17.9, "HSE06": 17.1}, {"member": "ZrO2", "r²SCAN+rVV10": 19.5, "r²SCAN": 19.8, "PBEsol": 20.5, "HSE06": 18.9}]}]}